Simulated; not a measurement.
{"formula": "YZnPO", "space_group": "R-3m", "property": "point defect", "of": {"defect": "Y vacancy"}, "method": {"name": "HSE06 supercell at one k-point, with the atoms held where r²SCAN left them after a search in PBEsol, and corrected for its size", "program": "VASP 6.6.1, with our DFT code for the band gap and the permittivities, and pydefect 0.10.1 for the correction", "known_error": "This sort of defect wasn't checked systematically, but donors' levels deeper than 0.1 eV were 0.3 eV from measured ones on average, and anion vacancies' 0.5 eV."}, "notes": ["Charges from +1 to −3 were calculated, in a supercell of 56 atoms whose images lie 10.3 Å apart. There, at one mean-value k-point, away from Γ, VASP relaxed 28 defect structures with PBEsol, and then, with r²SCAN, the best at each charge that the defect held. A relaxation stops, often at its first step in the second functional, once it is predicted to gain under 4 meV more in the first or 8 meV in the second, and that gain is counted. One that runs out of steps may have up to 50 meV left. The size correction (after Kumagai and Oba) uses a static permittivity of 16 to 21 by axis.", "At a charge of −1 or above, the vacancy's holes can bond the anions around it in many ways. So further starting structures brought those anions together, or moved one towards the empty site. The most promising new structures, if any, were also relaxed in r²SCAN, and count where it finds them clearly lower. A still lower one isn't ruled out.", "A shallow level's depth isn't the hybrid's own, since the model takes its mass and permittivity from the study in r²SCAN.", "The remaining notes are on the crystal's structure and ground state.", "The gap in r²SCAN is typically 20 to 30% too narrow, by our tests."], "caution": "Some of these results are doubtful; see the notes after them.", "structure": {"cell": {"a": 3.875, "c": 30.299}, "sites": [["Y", "6c", 0, 0, 0.1203], ["Zn", "6c", 0, 0, 0.3037], ["P", "6c", 0, 0, 0.3877], ["O", "6c", 0, 0, 0.1945]], "relaxed_in": "r²SCAN", "starting_structure": "a calculated one from the Materials Project"}, "values": {"host_band_gap_eV": 2.04, "stable_charges": [0, -1, -2, -3], "transition_levels": [{"charges": "0/-1", "above_valence_band_eV": 0.02, "below_conduction_band_eV": 2.02, "kind": "shallow acceptor"}, {"charges": "-1/-2", "above_valence_band_eV": 0.09, "below_conduction_band_eV": 1.95, "kind": "shallow acceptor"}, {"charges": "-2/-3", "above_valence_band_eV": 0.21, "below_conduction_band_eV": 1.83, "kind": "shallow acceptor"}]}, "ground_state": {"method": "r²SCAN", "program": "our DFT code", "energy_above_hull_meV_per_atom": 0, "magnetic_order": "none"}, "notes_on_the_results": {"notes": ["VASP then ran HSE06 on two of the defect's structures and on the perfect cell, with the atoms held. Those are the states that were stable in r²SCAN or might become so, and the hybrid hasn't tested any other charge. The valence-band top is the perfect cell's highest level, moved by r²SCAN's step from its k-point to the true top, and the gap of 2.0 eV is HSE06's by our DFT code.", "As the Fermi level rises through the gap, the defect's charge goes from 0 to −1, then −2, then −3. (0/−1) is shallow: no deeper state of its hole was found, and a hydrogen-like model with a calculated band mass of 0.53 free-electron masses binds it by roughly 0.023 eV. (−1/−2) is shallow: no deeper state of its hole was found, and a hydrogen-like model with a calculated band mass of 0.53 free-electron masses binds it by roughly 0.094 eV. (−2/−3) is shallow: no deeper state of its hole was found, and a hydrogen-like model with a calculated band mass of 0.53 free-electron masses binds it by roughly 0.21 eV. No positive state was found to be stable in the gap.", "Counting from the valence-band top, the study from r²SCAN's energies, in the same gap, has (0/−1) shallow, about 0.023 eV from the valence-band top by a hydrogen-like model; (−1/−2) shallow, about 0.094 eV from the valence-band top by a hydrogen-like model; (−2/−3) shallow, about 0.21 eV from the valence-band top by a hydrogen-like model.", "At a charge of −3, its 4 nearest O (at first 2.25 to 2.31 Å away) move by 0.1 to 0.4 Å outwards.", "In HSE06 some of the charge is in a band at a charge of −2, so that state is left out.", "These further numbers aren't settled. A state at a charge of −2 isn't counted, since some of the charge is in a band. If it is counted, then by HSE06's own states, at −2 and −3, (−2/−3) lies 0.27 eV above the valence-band top. The energy of so spread a hole depends on the cell. At its one k-point, the perfect crystal's highest filled level lies 0.24 eV below the valence-band top, and the hole gains up to 0.14 eV by exchange with itself.", "The remaining notes are on the crystal's structure and ground state.", "Learned potentials relaxed some other structures of this formula and put them higher, and DFT didn't calculate them, so one may still be lower."]}, "run_times": {"this_property": ["Our DFT code, r²SCAN single point (8 atoms, 100 k-points): 6 s on 4 vCPUs (AMD EPYC).", "Our DFT code, HSE06 single point with band energies (8 atoms, 100 k-points, bands at 2 k-points): 32 s on 16 vCPUs (AMD EPYC).", "Our DFT code, r²SCAN single point with band energies (8 atoms, 169 k-points, bands at 4 k-points): 7 s on 4 vCPUs (AMD EPYC).", "Our DFT code, r²SCAN DFPT Γ-point phonons, permittivity and Born charges with their ground state (8 atoms, 121 k-points, further k-points of its own for the field's response): 25 s on 16 vCPUs (AMD EPYC).", "pydefect, finite-size charge corrections, 32 runs: 2 to 3 s each on 4 vCPUs (AMD EPYC), summing to 81 s.", "Its runs, timed or not, include those on the perfect crystal, and the semilocal search for the defect's structures."]}}